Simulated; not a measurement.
{"subject": "Diffusion of F along the coincidence interface of Cu(111) with Ti-terminated TiN(111)", "series": ["Solutes and the host's own atoms diffusing along the coincidence interface of Cu(111) with Ti-terminated TiN(111), in which the moving element changes", "Diffusion of F along interfaces of Cu (fcc), in which the liner or cap changes"], "method": "Plane-wave PAW r²SCAN, at a cutoff of 570 eV, with no spin–orbit coupling, zero-point energy, tunnelling or entropy. The periodic cell has 147 sites and one defect, 8.8 Å from its images. Its size is fixed, as are the atoms at its second interface, 14.7 Å away through the Cu and 9.6 Å on the other side. The perfect crystal's cell has 108 sites, and meshes that are about as dense. A learned potential proposed the defect's forms and the hops between them, some of several atoms at once, from 4.5 Å into the Cu, where heights are negative, to 1.0 Å beyond the interface. The guest wasn't tried on the sites of the TiN or inside that, where it may lie lower. An optimiser of ours then relaxed on r²SCAN's forces the forms that might be lowest, and the forms and saddles of the lowest routes, aiming at 0.03 eV/Å, on 6 k-points and with a Gaussian smearing of 0.25 eV. Those runs had no spin. It passed by those of the host's hops that the potential, corrected by the case's DFT results, put about 0.3 eV or more under their route's top. Hops in which atoms pass from site to site in a ring round the cell were left out. Each relaxed hop was traced from end to end, in steps that move no atom by more than about 1 Å, so a short one may have no points but its ends and its top. No frequencies were calculated. Each energy is a single point on 35 k-points, with a search for lower electronic states, extrapolated from a smearing of 0.15 eV. There the program solves a few k-points and interpolates to the rest, and the search's trials take a coarser mesh. The other methods are such single points on r²SCAN's deciding structures, on 35 k-points, scaled to their own volume of Cu: PBEsol (510 eV, lengths × 0.9964) and RPBE (510 eV, lengths × 1.0269). Lengths, charges and moments are r²SCAN's. A route is a chain of hops that carries F on without end, at least partly along the named direction, and its migration barrier is its highest point over that defect's lowest form. A guest and its vacancy or extra atom travel together, within about half the cell's width, so routes on which they part are left out. Each activation energy counts from the lowest state in its own cell, so where the interface binds the mover it can have a higher one than the crystal and still carry more. An activation energy adds the cost of forming that defect from the lowest state of F in the same cell, with the host's atoms taken from or given to the perfect crystal.", "known_errors": "In random cases without a gap, a second search, twice as hard and on another potential, changed the easiest direction's value by 0.03 eV on average (2% of the mean value), and by over 0.1 eV in 4 of 32, and the other direction's by 0.02 eV on average (1% of the mean value), and by over 0.1 eV in 3 of 32. In tests, mostly of metals' grain boundaries, a new search in a cell of about twice the area changed the easiest direction's value by 0.15 eV on average (8% of the mean value), and by over 0.1 eV in 7 of 12, and the other direction's by 0.13 eV on average (6% of the mean value), and by over 0.1 eV in 3 of 11. One ordered boundary or interface at 0 K isn't a real one, which is more disordered and has many routes.", "lab_check": "This sort missed its lab check, of activation energies along wires' interfaces. Differences between liners or caps were off by 0.39 eV, or 128% of their measured size. Real liners and caps are often amorphous, and ours are crystals.", "clean_interface": {"method": "r²SCAN", "surface_cells_of_wire_and_partner": [4, 3], "angle_between_their_shortest_lattice_vectors_deg": 30.0, "wire_strain_percent": 0, "partner_principal_strains_percent": [-2.4, -2.4], "wire_thickness_A": 14.7, "partner_thickness_A": 9.6, "wire_atoms_in_a_full_layer": 12, "wire_atoms_added_at_the_interface": 0, "wires_outer_layers": [{"atoms": 12, "spacing_from_the_partners_first_layer_A": 2.27}], "pairs_across_the_interface": {"Cu-N": {"shortest_A": 3.52}, "Cu-Ti": {"shortest_A": 2.5, "within_3.5_A": {"pairs_per_nm2": 54.2, "mean_A": 2.87}}}, "work_of_separation_J_m2": 3.65, "work_of_parting_one_layer_within_the_wire_J_m2": 3.0, "found_by": "learned potentials' searches over translations and the number of the wire's atoms, with the lowest forms relaxed in r²SCAN. The orientation and termination were chosen, and the interface was kept sharp."}, "doubts": ["Some of these results are doubtful; see the notes after them."], "in_the_perfect_crystal": [{"defect": "F on a site", "searched": {"PET-MAD": {"starts": 5, "forms": 1}, "r²SCAN": {"forms": 1}}, "forms": [{"form": "A", "F": {"neighbours_A": {"Cu": [2.23, 2.36, 2.4, 2.41, 2.45, 2.55, 2.61, 2.7, 2.73, 2.75, 2.78, 2.89]}, "next_atom_beyond_those_A": 3.32, "Voronoi_volume_A3": 11.7, "from_the_nearest_Cu_site_A": 0.36, "Bader_charge_e": -0.75}, "over_the_lowest_form_eV": {"r²SCAN": 0.0}}], "lowest_form_over_the_lowest_state_of_F_here_eV": {"r²SCAN": 0.0, "PBEsol": 0.0, "RPBE": 0.0}}, {"defect": "F in place of Cu, with one Cu vacancy", "searched": {"PET-MAD": {"starts": 20, "forms": 7, "paths": 67}, "r²SCAN": {"forms": 2, "paths": 1, "further_tops_looked_at": 2}}, "forms": [{"form": "A", "F": {"neighbours_A": {"Cu": [2.17, 2.17, 2.18, 2.18]}, "next_atom_beyond_those_A": 2.86, "Voronoi_volume_A3": 13.8, "from_the_nearest_Cu_site_A": 1.26, "Bader_charge_e": -0.76}, "emptiest_Cu_site_before_it_was_emptied": {"neighbours_A": {"Cu": [2.53, 2.53, 2.53, 2.53, 2.53, 2.53, 2.53, 2.53, 2.53, 2.53, 2.53, 2.53]}, "next_atom_beyond_those_A": 3.58, "Voronoi_volume_A3": 11.4}, "nearest_atom_to_that_site_now_A": 1.27, "F_to_that_A": 1.27, "over_the_lowest_form_eV": {"r²SCAN": 0.0}}, {"form": "B", "F": {"neighbours_A": {"Cu": [2.22, 2.24, 2.35, 2.46, 2.48, 2.57, 2.65, 2.69, 2.7]}, "next_atom_beyond_those_A": 2.8, "Voronoi_volume_A3": 11.7, "from_the_nearest_Cu_site_A": 0.42, "Bader_charge_e": -0.76}, "emptiest_Cu_site_before_it_was_emptied": {"neighbours_A": {"Cu": [2.53, 2.53, 2.53, 2.53, 2.53, 2.53, 2.53, 2.53, 2.53, 2.53, 2.53, 2.53]}, "next_atom_beyond_those_A": 3.58, "Voronoi_volume_A3": 11.4}, "nearest_atom_to_that_site_now_A": 2.46, "F_to_that_A": 4.62, "over_the_lowest_form_eV": {"r²SCAN": 0.69}}], "lowest_form_over_the_lowest_state_of_F_here_eV": {"r²SCAN": 0.45, "PBEsol": 0.59, "RPBE": 0.4}, "main_hops": [{"hop": 1, "between_forms": ["A", "B"], "atoms_that_move_A": [["Cu", 2.44], ["F", 1.36]], "F_at_the_top": {"neighbours_A": {"Cu": [2.08, 2.16, 2.25, 2.45, 2.47, 2.63]}, "next_atom_beyond_those_A": 2.83, "Voronoi_volume_A3": 12.4, "Bader_charge_e": -0.76}, "top_over_its_two_ends_eV": {"r²SCAN": [1.04, 0.35]}, "top_over_the_lowest_form_eV": {"r²SCAN": 1.04}}], "lowest_route_in_any_direction": {"hops_in_a_repeat": 6, "repeat_A": 2.53, "highest_hop": 1, "migration_barrier_eV": {"r²SCAN": 1.04, "PBEsol": 1.06, "RPBE": 0.91}}}, {"defect": "F as an interstitial", "searched": {"PET-MAD": {"starts": 23, "forms": 2, "paths": 8}, "r²SCAN": {"forms": 2, "paths": 1}}, "forms": [{"form": "A", "F": {"neighbours_A": {"Cu": [2.05, 2.06, 2.06, 2.06, 2.06, 2.06]}, "next_atom_beyond_those_A": 3.12, "Voronoi_volume_A3": 8.6, "Bader_charge_e": -0.8}, "over_the_lowest_form_eV": {"r²SCAN": 0.0}}, {"form": "B", "F": {"neighbours_A": {"Cu": [1.92, 1.92, 1.93, 1.93]}, "next_atom_beyond_those_A": 2.99, "Voronoi_volume_A3": 9.8, "Bader_charge_e": -0.76}, "over_the_lowest_form_eV": {"r²SCAN": 0.01}}], "lowest_form_over_the_lowest_state_of_F_here_eV": {"r²SCAN": 0.9, "PBEsol": 1.0, "RPBE": 0.87}, "main_hops": [{"hop": 1, "between_forms": ["B", "A"], "atoms_that_move_A": [["F", 1.56]], "F_at_the_top": {"neighbours_A": {"Cu": [1.91, 1.92, 1.92]}, "next_atom_beyond_those_A": 2.33, "Voronoi_volume_A3": 9.3, "Bader_charge_e": -0.78}, "top_over_its_two_ends_eV": {"r²SCAN": [0.2, 0.21]}, "top_over_the_lowest_form_eV": {"r²SCAN": 0.21}}], "lowest_route_in_any_direction": {"hops_in_a_repeat": 2, "repeat_A": 2.53, "highest_hop": 1, "migration_barrier_eV": {"r²SCAN": 0.21, "PBEsol": 0.21, "RPBE": 0.16}}}], "at_the_interface": [{"defect": "F on a site", "searched": {"PET-MAD": {"starts": 20, "forms": 4}, "r²SCAN": {"forms": 2}}, "forms": [{"form": "A", "F": {"height_A": -0.13, "neighbours_A": {"Ti": [2.01, 2.13, 2.13], "Cu": [2.23]}, "next_atom_beyond_those_A": 2.49, "Voronoi_volume_A3": 12.3, "from_the_nearest_Cu_site_A": 1.18, "Bader_charge_e": -0.82}, "over_the_lowest_form_eV": {"r²SCAN": 0.0}}, {"form": "B", "F": {"height_A": -0.03, "neighbours_A": {"Ti": [2.06, 2.06, 2.06]}, "next_atom_beyond_those_A": 2.69, "Voronoi_volume_A3": 12.4, "from_the_nearest_Cu_site_A": 1.03, "Bader_charge_e": -0.84}, "over_the_lowest_form_eV": {"r²SCAN": 0.09}}], "lowest_form_over_the_lowest_state_of_F_here_eV": {"r²SCAN": 0.0, "PBEsol": 0.0, "RPBE": 0.0}}, {"defect": "F in place of Cu, with one Cu vacancy", "searched": {"PET-MAD": {"starts": 96, "forms": 75, "paths": 284}, "r²SCAN": {"forms": 12, "paths": 18, "further_tops_looked_at": 14}}, "forms": [{"form": "A", "F": {"height_A": -0.1, "neighbours_A": {"Ti": [2.04, 2.09, 2.16], "Cu": [2.46]}, "next_atom_beyond_those_A": 2.81, "Voronoi_volume_A3": 14.7, "from_the_nearest_Cu_site_A": 1.76, "Bader_charge_e": -0.83}, "emptiest_Cu_site_before_it_was_emptied": {"height_A": -1.16, "neighbours_A": {"Cu": [2.4, 2.49, 2.53, 2.53, 2.54, 2.54, 2.54, 2.59, 2.66], "Ti": [2.5]}, "next_atom_beyond_those_A": 3.12, "Voronoi_volume_A3": 12.5}, "nearest_atom_to_that_site_now_A": 1.77, "F_to_that_A": 1.77, "over_the_lowest_form_eV": {"r²SCAN": 0.0}}, {"form": "B", "F": {"height_A": -0.1, "neighbours_A": {"Ti": [2.04, 2.08, 2.17], "Cu": [2.37]}, "next_atom_beyond_those_A": 2.85, "Voronoi_volume_A3": 14.6, "from_the_nearest_Cu_site_A": 1.76, "Bader_charge_e": -0.83}, "emptiest_Cu_site_before_it_was_emptied": {"height_A": -1.16, "neighbours_A": {"Cu": [2.4, 2.49, 2.53, 2.53, 2.54, 2.54, 2.54, 2.59, 2.66], "Ti": [2.5]}, "next_atom_beyond_those_A": 3.12, "Voronoi_volume_A3": 12.5}, "nearest_atom_to_that_site_now_A": 1.77, "F_to_that_A": 1.77, "over_the_lowest_form_eV": {"r²SCAN": 0.01}}, {"form": "C", "F": {"height_A": -0.18, "neighbours_A": {"Ti": [2.09, 2.09, 2.11]}, "next_atom_beyond_those_A": 2.51, "Voronoi_volume_A3": 14.5, "from_the_nearest_Cu_site_A": 1.26, "Bader_charge_e": -0.81}, "emptiest_Cu_site_before_it_was_emptied": {"height_A": -1.06, "neighbours_A": {"Cu": [2.4, 2.4, 2.4, 2.6, 2.6, 2.6, 2.66, 2.66, 2.66], "Ti": [2.75, 2.75, 2.75]}, "next_atom_beyond_those_A": 3.63, "Voronoi_volume_A3": 12.3}, "nearest_atom_to_that_site_now_A": 1.84, "F_to_that_A": 1.84, "over_the_lowest_form_eV": {"r²SCAN": 0.04}}, {"form": "D", "F": {"height_A": -0.21, "neighbours_A": {"Ti": [2.05, 2.07, 2.21], "Cu": [2.28], "N": [2.52]}, "next_atom_beyond_those_A": 2.85, "Voronoi_volume_A3": 13.8, "from_the_nearest_Cu_site_A": 1.14, "Bader_charge_e": -0.81}, "emptiest_Cu_site_before_it_was_emptied": {"height_A": -1.16, "neighbours_A": {"Cu": [2.4, 2.49, 2.53, 2.53, 2.54, 2.54, 2.54, 2.59, 2.66], "Ti": [2.5]}, "next_atom_beyond_those_A": 3.12, "Voronoi_volume_A3": 12.5}, "nearest_atom_to_that_site_now_A": 1.94, "F_to_that_A": 2.41, "over_the_lowest_form_eV": {"r²SCAN": 0.18}}, {"form": "E", "F": {"height_A": -0.17, "neighbours_A": {"Ti": [1.99, 2.17, 2.18], "Cu": [2.23, 2.65, 2.68], "N": [2.5]}, "next_atom_beyond_those_A": 3.08, "Voronoi_volume_A3": 12.6, "from_the_nearest_Cu_site_A": 1.13, "Bader_charge_e": -0.82}, "emptiest_Cu_site_before_it_was_emptied": {"height_A": -1.16, "neighbours_A": {"Cu": [2.4, 2.49, 2.53, 2.53, 2.54, 2.54, 2.54, 2.59, 2.66], "Ti": [2.5]}, "next_atom_beyond_those_A": 3.12, "Voronoi_volume_A3": 12.5}, "nearest_atom_to_that_site_now_A": 1.82, "F_to_that_A": 4.61, "over_the_lowest_form_eV": {"r²SCAN": 0.49}}], "main_hops": [{"hop": 1, "between_forms": ["one that isn't listed", "B"], "atoms_that_move_A": [["Cu", 2.23], ["F", 1.53]], "F_at_the_top": {"height_A": -0.28, "neighbours_A": {"Ti": [1.97, 2.09], "Cu": [2.29, 2.47]}, "next_atom_beyond_those_A": 2.67, "Voronoi_volume_A3": 13.1}, "top_over_the_lowest_form_eV": {"r²SCAN": 0.62}}, {"hop": 2, "between_forms": ["one that isn't listed", "E"], "atoms_that_move_A": [["F", 1.53], ["Cu", 0.92]], "F_at_the_top": {"height_A": -0.27, "neighbours_A": {"Ti": [1.96, 2.12], "Cu": [2.19, 2.33]}, "next_atom_beyond_those_A": 2.66, "Voronoi_volume_A3": 12.8, "Bader_charge_e": -0.82}, "top_over_the_lowest_form_eV": {"r²SCAN": 0.66}}, {"hop": 3, "between_forms": ["C", "D"], "atoms_that_move_A": [["Cu", 2.96], ["Cu", 2.42]], "Cu_at_the_top": {"height_A": -1.11, "neighbours_A": {"Cu": [2.31, 2.33, 2.47, 2.49, 2.65, 2.73], "Ti": [2.53, 2.8]}, "next_atom_beyond_those_A": 2.94, "Voronoi_volume_A3": 13.8, "Bader_charge_e": -0.35}, "top_over_its_two_ends_eV": {"r²SCAN": [0.63, 0.49]}, "top_over_the_lowest_form_eV": {"r²SCAN": 0.67}}, {"hop": 4, "between_forms": ["E", "B"], "atoms_that_move_A": [["Cu", 2.41], ["F", 1.59], ["Cu", 0.85]], "F_at_the_top": {"height_A": -0.26, "neighbours_A": {"Ti": [1.96, 2.11], "Cu": [2.21, 2.35]}, "next_atom_beyond_those_A": 2.67, "Voronoi_volume_A3": 12.8, "Bader_charge_e": -0.82}, "top_over_its_two_ends_eV": {"r²SCAN": [0.19, 0.66]}, "top_over_the_lowest_form_eV": {"r²SCAN": 0.68}}], "lowest_route_along_[-101]": {"hops_in_a_repeat": 12, "repeat_A": {"[-101]": 5.06, "[1-21]": 0.0}, "highest_hop": 4, "migration_barrier_eV": {"r²SCAN": 0.68, "PBEsol": 0.65, "RPBE": 0.64}}, "lowest_route_along_[1-21]": {"hops_in_a_repeat": 12, "repeat_A": {"[-101]": 2.53, "[1-21]": 4.38}, "highest_hop": 4, "migration_barrier_eV": {"r²SCAN": 0.68, "PBEsol": 0.65, "RPBE": 0.64}}}, {"defect": "F as an interstitial", "searched": {"PET-MAD": {"starts": 65, "forms": 15, "paths": 91}, "r²SCAN": {"forms": 4, "paths": 8, "further_tops_looked_at": 6}}, "forms": [{"form": "A", "F": {"height_A": 0.14, "neighbours_A": {"Ti": [2.05, 2.05, 2.05], "Cu": [2.24, 2.25, 2.25]}, "next_atom_beyond_those_A": 2.73, "Voronoi_volume_A3": 9.9, "Bader_charge_e": -0.85}, "over_the_lowest_form_eV": {"r²SCAN": 0.0}}, {"form": "B", "F": {"height_A": 0.15, "neighbours_A": {"Ti": [2.04, 2.04, 2.04], "Cu": [2.25, 2.25, 2.26]}, "next_atom_beyond_those_A": 2.72, "Voronoi_volume_A3": 9.8, "Bader_charge_e": -0.85}, "over_the_lowest_form_eV": {"r²SCAN": 0.06}}, {"form": "C", "F": {"height_A": 0.03, "neighbours_A": {"Cu": [2.02, 2.2], "Ti": [2.03, 2.04, 2.06], "N": [2.37]}, "next_atom_beyond_those_A": 2.58, "Voronoi_volume_A3": 9.6}, "over_the_lowest_form_eV": {"r²SCAN": 0.4}}, {"form": "D", "F": {"height_A": 0.04, "neighbours_A": {"Cu": [2.01, 2.21], "Ti": [2.03, 2.04, 2.06], "N": [2.36]}, "next_atom_beyond_those_A": 2.59, "Voronoi_volume_A3": 9.6}, "over_the_lowest_form_eV": {"r²SCAN": 0.4}}], "main_hops": [{"hop": 1, "between_forms": ["C", "B"], "atoms_that_move_A": [["F", 1.66]], "F_at_the_top": {"height_A": -0.07, "neighbours_A": {"Ti": [1.97, 2.0], "Cu": [2.03, 2.15]}, "next_atom_beyond_those_A": 2.46, "Voronoi_volume_A3": 9.9, "Bader_charge_e": -0.84}, "top_over_its_two_ends_eV": {"r²SCAN": [0.32, 0.66]}, "top_over_the_lowest_form_eV": {"r²SCAN": 0.72}}, {"hop": 2, "between_forms": ["D", "A"], "atoms_that_move_A": [["F", 1.72]], "F_at_the_top": {"height_A": -0.03, "neighbours_A": {"Ti": [1.96, 1.98], "Cu": [2.0]}, "next_atom_beyond_those_A": 2.23, "Voronoi_volume_A3": 9.9, "Bader_charge_e": -0.84}, "top_over_its_two_ends_eV": {"r²SCAN": [0.33, 0.73]}, "top_over_the_lowest_form_eV": {"r²SCAN": 0.73}}], "lowest_route_along_[-101]": {"hops_in_a_repeat": 6, "repeat_A": {"[-101]": 2.53, "[1-21]": 4.38}, "highest_hop": 2, "migration_barrier_eV": {"r²SCAN": 0.73, "PBEsol": 0.69, "RPBE": 0.62}}, "lowest_route_along_[1-21]": {"hops_in_a_repeat": 6, "repeat_A": {"[-101]": 2.53, "[1-21]": 4.38}, "highest_hop": 2, "migration_barrier_eV": {"r²SCAN": 0.73, "PBEsol": 0.69, "RPBE": 0.62}}}], "result": {"in the perfect crystal": {"carried_in_r²SCAN_by": "F as an interstitial", "activation_energy_eV": {"r²SCAN": 1.11, "PBEsol": 1.21, "RPBE": 1.04}}, "along [-101]": {"carried_in_r²SCAN_by": "F as an interstitial", "activation_energy_eV": {"r²SCAN": 0.91, "PBEsol": 0.88, "RPBE": 0.72}}, "along [1-21]": {"carried_in_r²SCAN_by": "F as an interstitial", "activation_energy_eV": {"r²SCAN": 0.91, "PBEsol": 0.88, "RPBE": 0.72}}, "segregation_energy_eV_negative_if_bound": {"r²SCAN": -1.64, "PBEsol": -1.59, "RPBE": -1.45}, "easiest_top_over_the_lowest_state_in_the_perfect_crystal_eV": {"r²SCAN": -0.72, "PBEsol": -0.71, "RPBE": -0.73}, "easiest_direction_less_the_perfect_crystal_eV": {"r²SCAN": -0.19, "PBEsol": -0.33, "RPBE": -0.32}, "agreement": "The methods agree on the sign. In r²SCAN, PBEsol and RPBE the activation energy is lower along the interface. They span 0.14 eV, or 42% of the largest.", "with_the_segregation_energy_counted": {"about": "That difference plus the segregation energy is the change in the activation energy of the flux of F, while it's dilute and in equilibrium with the perfect crystal. A strongly bound one soon fills its sites, and then gains less.", "easiest_direction_less_the_perfect_crystal_eV": {"r²SCAN": -1.83, "PBEsol": -1.92, "RPBE": -1.76}, "agreement": "The methods agree on the sign. In r²SCAN, PBEsol and RPBE that flux has a lower activation energy along the interface. They span 0.16 eV, or 8% of the largest."}, "log10_rates": {"about": "The common logarithm of (kT/h) exp(−E/kT), per second, with that activation energy as E. The prefactor is assumed, and entropies and correlation are left out, so it may be off by a few powers of ten.", "at_100_C": {"easiest direction": {"r²SCAN": 0.6, "PBEsol": 1.0, "RPBE": 3.2, "spread": 2.6}, "perfect crystal": {"r²SCAN": -2.1, "PBEsol": -3.5, "RPBE": -1.2, "spread": 2.3}}, "at_400_C": {"easiest direction": {"r²SCAN": 6.3, "PBEsol": 6.6, "RPBE": 7.8, "spread": 1.5}, "perfect crystal": {"r²SCAN": 4.8, "PBEsol": 4.1, "RPBE": 5.4, "spread": 1.3}}}}, "structures": {"of": "F as an interstitial, at the interface, relaxed in r²SCAN", "cell_A": [[7.5849, 4.3791, 0.0], [-7.5849, 4.3791, 0.0], [0.0, 0.0, 24.2582]], "interface_at_z_A": 12.13, "symbols": "Cu Cu Cu Cu N N N Ti Ti Ti Cu Cu Cu Cu N N N Ti Ti Ti Cu Cu Cu Cu N N N Ti Ti Ti Cu Cu Cu Cu Cu Cu Cu Cu Cu Cu Cu Cu Cu Cu Cu Cu Cu Cu Cu Cu Cu Cu Cu Cu Ti Ti Ti N N N Ti Ti Ti N N N Ti Ti Ti Cu Cu Cu Cu Cu Cu Cu Cu Cu Cu Cu Cu Cu Cu Cu Cu Cu Cu Cu Cu Cu Cu Cu Cu Ti Ti Ti N N N Ti Ti Ti N N N Ti Ti Ti Cu Cu Cu Cu Cu Cu Cu Cu Cu Cu Cu Cu Cu Cu Cu Cu Cu Cu Cu Cu Cu Cu Cu Cu Ti Ti Ti N N N Ti Ti Ti N N N Ti Ti Ti F", "lowest_form_A": [[0.97, 2.94, 22.84], [2.03, 0.63, 22.84], [4.56, 0.86, 22.84], [-1.7, 2.94, 22.77], [-1.7, 2.94, 19.38], [0.83, 1.48, 19.42], [3.36, 0.02, 19.42], [2.54, 1.51, 20.56], [-2.52, 4.37, 20.56], [-0.04, 2.94, 20.56], [-1.56, 7.32, 22.84], [-0.5, 5.01, 22.84], [2.03, 5.24, 22.84], [-4.22, 7.32, 22.77], [-4.22, 7.32, 19.38], [-1.7, 5.86, 19.42], [0.83, 4.4, 19.42], [0.01, 5.89, 20.56], [-5.05, 8.75, 20.56], [-2.57, 7.32, 20.56], [3.5, 7.32, 22.84], [4.56, 5.01, 22.84], [7.08, 5.24, 22.84], [0.83, 7.32, 22.77], [0.83, 7.32, 19.38], [3.36, 5.86, 19.42], [5.89, 4.4, 19.42], [5.06, 5.89, 20.56], [0.01, 8.75, 20.56], [2.49, 7.32, 20.56], [2.12, 2.19, 0.64], [3.36, 0.02, 0.65], [0.8, 0.01, 0.64], [-0.42, 2.24, 0.64], [3.37, 1.48, 2.7], [2.1, 3.66, 2.7], [-0.43, 3.67, 2.7], [0.84, 1.48, 2.69], [-0.42, 0.75, 4.75], [-1.69, 2.94, 4.74], [0.84, 2.94, 4.75], [2.1, 0.75, 4.76], [0.85, -0.0, 6.79], [-0.42, 2.2, 6.8], [2.1, 2.21, 6.8], [3.37, 0.02, 6.84], [-0.41, 3.64, 8.86], [0.84, 1.41, 8.8], [3.32, 1.49, 8.89], [2.12, 3.69, 8.86], [0.94, 2.72, 10.78], [2.05, 0.6, 10.98], [-0.49, 0.81, 10.96], [-1.66, 2.94, 11.05], [2.54, 1.49, 13.27], [-2.53, 4.37, 13.27], [-0.06, 2.86, 13.28], [-0.86, 1.45, 14.45], [1.68, 0.03, 14.43], [1.67, 2.94, 14.41], [3.36, 0.02, 15.64], [-1.7, 2.94, 15.66], [0.84, 1.48, 15.65], [-0.01, 0.02, 16.92], [-0.01, 2.94, 16.92], [2.52, 1.48, 16.92], [1.67, 2.94, 18.19], [-0.85, 1.47, 18.19], [1.68, 0.02, 18.19], [-0.41, 6.57, 0.64], [0.84, 4.4, 0.64], [-1.72, 4.39, 0.64], [-2.95, 6.62, 0.64], [0.84, 5.86, 2.7], [-0.43, 8.04, 2.7], [-2.96, 8.05, 2.7], [-1.69, 5.86, 2.69], [-2.96, 5.13, 4.76], [-4.22, 7.32, 4.74], [-1.69, 7.32, 4.75], [-0.43, 5.13, 4.74], [-1.68, 4.4, 6.8], [-2.98, 6.59, 6.8], [-0.43, 6.59, 6.8], [0.84, 4.4, 6.8], [-2.96, 8.04, 8.88], [-1.75, 5.9, 8.8], [0.81, 5.86, 8.86], [-0.41, 8.05, 8.88], [-1.59, 7.35, 10.96], [-0.66, 5.15, 10.77], [-3.05, 5.26, 10.98], [-4.23, 7.34, 11.05], [-0.04, 5.94, 13.28], [-4.97, 8.76, 13.28], [-2.57, 7.31, 13.27], [-3.37, 5.85, 14.43], [-0.84, 4.4, 14.41], [-0.87, 7.34, 14.45], [0.84, 4.4, 15.64], [-4.22, 7.32, 15.66], [-1.7, 5.85, 15.65], [-2.54, 4.4, 16.92], [-2.54, 7.32, 16.92], [-0.01, 5.86, 16.92], [-0.86, 7.32, 18.19], [-3.38, 5.85, 18.19], [-0.85, 4.4, 18.19], [4.65, 6.57, 0.64], [5.89, 4.4, 0.64], [3.33, 4.39, 0.64], [2.11, 6.62, 0.64], [5.9, 5.86, 2.7], [4.62, 8.04, 2.7], [2.1, 8.05, 2.7], [3.36, 5.86, 2.69], [2.1, 5.13, 4.75], [0.84, 7.31, 4.74], [3.36, 7.32, 4.76], [4.63, 5.13, 4.75], [3.37, 4.4, 6.8], [2.1, 6.58, 6.8], [4.65, 6.61, 6.79], [5.9, 4.4, 6.82], [2.12, 8.0, 8.89], [3.43, 5.89, 8.8], [5.89, 5.87, 8.88], [4.67, 8.09, 8.89], [3.53, 7.35, 10.98], [4.62, 5.03, 10.96], [2.25, 5.32, 10.78], [0.83, 7.29, 11.05], [5.07, 5.89, 13.27], [0.01, 8.74, 13.27], [2.5, 7.33, 13.27], [1.68, 5.85, 14.41], [4.24, 4.41, 14.45], [4.2, 7.31, 14.43], [5.89, 4.4, 15.64], [0.84, 7.32, 15.66], [3.36, 5.86, 15.66], [2.52, 4.4, 16.92], [2.52, 7.32, 16.92], [5.05, 5.86, 16.92], [4.2, 7.32, 18.19], [1.68, 5.85, 18.19], [4.21, 4.4, 18.19], [0.84, 4.4, 12.27]], "top_of_the_easiest_route_A": [[0.97, 2.94, 22.84], [2.03, 0.63, 22.84], [4.56, 0.86, 22.84], [-1.7, 2.94, 22.77], [-1.7, 2.94, 19.38], [0.83, 1.48, 19.42], [3.36, 0.02, 19.42], [2.54, 1.51, 20.56], [-2.52, 4.37, 20.56], [-0.04, 2.94, 20.56], [-1.56, 7.32, 22.84], [-0.5, 5.01, 22.84], [2.03, 5.24, 22.84], [-4.22, 7.32, 22.77], [-4.22, 7.32, 19.38], [-1.7, 5.86, 19.42], [0.83, 4.4, 19.42], [0.01, 5.89, 20.56], [-5.05, 8.75, 20.56], [-2.57, 7.32, 20.56], [3.5, 7.32, 22.84], [4.56, 5.01, 22.84], [7.08, 5.24, 22.84], [0.83, 7.32, 22.77], [0.83, 7.32, 19.38], [3.36, 5.86, 19.42], [5.89, 4.4, 19.42], [5.06, 5.89, 20.56], [0.01, 8.75, 20.56], [2.49, 7.32, 20.56], [2.16, 2.18, 0.64], [3.4, 0.01, 0.64], [0.84, 0.0, 0.64], [-0.38, 2.23, 0.64], [3.44, 1.47, 2.69], [2.17, 3.65, 2.69], [-0.36, 3.66, 2.69], [0.91, 1.47, 2.68], [-0.32, 0.73, 4.73], [-1.59, 2.92, 4.74], [0.94, 2.92, 4.74], [2.21, 0.73, 4.73], [0.98, -0.01, 6.77], [-0.3, 2.18, 6.78], [2.28, 2.22, 6.75], [3.49, -0.0, 6.82], [-0.24, 3.59, 8.86], [1.11, 1.51, 8.71], [3.54, 1.47, 8.86], [2.31, 3.68, 8.89], [1.15, 2.92, 10.99], [2.4, 0.58, 10.97], [0.08, 0.78, 10.59], [-1.51, 3.01, 10.92], [2.5, 1.51, 13.27], [-2.54, 4.35, 13.26], [-0.04, 2.93, 13.28], [-0.86, 1.48, 14.48], [1.68, 0.03, 14.44], [1.65, 2.94, 14.44], [3.35, 0.03, 15.65], [-1.71, 2.96, 15.67], [0.83, 1.48, 15.67], [-0.02, 0.02, 16.92], [-0.02, 2.94, 16.92], [2.51, 1.48, 16.92], [1.67, 2.94, 18.19], [-0.85, 1.47, 18.19], [1.68, 0.02, 18.19], [-0.37, 6.56, 0.64], [0.87, 4.39, 0.65], [-1.69, 4.38, 0.64], [-2.91, 6.61, 0.64], [0.91, 5.84, 2.7], [-0.36, 8.03, 2.69], [-2.88, 8.04, 2.69], [-1.62, 5.84, 2.69], [-2.85, 5.11, 4.75], [-4.1, 7.31, 4.73], [-1.59, 7.3, 4.74], [-0.32, 5.1, 4.74], [-1.55, 4.36, 6.8], [-2.8, 6.56, 6.8], [-0.29, 6.55, 6.78], [0.98, 4.36, 6.82], [-2.77, 7.98, 8.86], [-1.51, 5.79, 8.83], [0.97, 5.83, 8.86], [-0.26, 7.99, 8.8], [-1.41, 7.2, 10.91], [-0.24, 4.99, 10.94], [-2.76, 5.2, 10.92], [-4.05, 7.24, 11.06], [-0.02, 5.9, 13.26], [-5.06, 8.74, 13.26], [-2.58, 7.28, 13.28], [-3.39, 5.84, 14.42], [-0.86, 4.4, 14.42], [-0.87, 7.32, 14.44], [0.82, 4.4, 15.64], [-4.23, 7.33, 15.65], [-1.7, 5.86, 15.64], [-2.54, 4.4, 16.92], [-2.54, 7.32, 16.92], [-0.02, 5.86, 16.92], [-0.86, 7.32, 18.19], [-3.38, 5.85, 18.19], [-0.85, 4.4, 18.19], [4.69, 6.56, 0.64], [5.93, 4.39, 0.64], [3.37, 4.38, 0.64], [2.15, 6.61, 0.64], [5.97, 5.85, 2.69], [4.69, 8.03, 2.7], [2.17, 8.04, 2.69], [3.43, 5.84, 2.69], [2.2, 5.11, 4.75], [0.94, 7.3, 4.73], [3.46, 7.3, 4.76], [4.74, 5.12, 4.74], [3.52, 4.38, 6.8], [2.23, 6.56, 6.8], [4.76, 6.57, 6.8], [6.03, 4.38, 6.79], [2.24, 8.0, 8.89], [3.51, 5.87, 8.83], [6.03, 5.83, 8.87], [4.78, 8.03, 8.86], [3.68, 7.26, 11.02], [4.55, 4.96, 10.83], [2.19, 5.24, 10.94], [1.0, 7.3, 11.06], [4.96, 5.92, 13.32], [0.04, 8.71, 13.29], [2.49, 7.31, 13.28], [1.66, 5.84, 14.42], [4.2, 4.39, 14.43], [4.17, 7.34, 14.47], [5.88, 4.4, 15.65], [0.82, 7.31, 15.66], [3.34, 5.85, 15.66], [2.51, 4.4, 16.92], [2.51, 7.32, 16.92], [5.04, 5.86, 16.92], [4.2, 7.32, 18.19], [1.67, 5.85, 18.19], [4.2, 4.4, 18.19], [-1.23, 0.9, 12.1]]}, "notes_on_the_results": {"doubts": ["For F in place of Cu, with one Cu vacancy, at the interface: in this narrow cell it can travel through its periodic image, by a closed row of displaced atoms or by leaving a part of itself behind, which is no lone defect's route. Such forms, and the hops whose proposed paths do so, were set aside. "]}, "run_times": ["search for forms and paths on the learned potential PET-MAD, 38 runs (107 to 148 atoms): 2 to 1,145 s each on 8 vCPUs (AMD EPYC, Intel Xeon).", "search for forms and paths on the learned potential PET-MAD, 4 runs (146 to 148 atoms): 35 to 1,784 s each on 16 vCPUs (AMD EPYC, Intel Xeon).", "force constants on the learned potential PET-MAD, from which DFT's optimiser starts, 25 runs (146 to 148 atoms): 38 to 365 s each on 8 vCPUs (AMD EPYC, Intel Xeon).", "r²SCAN relaxations of forms, paths and saddles in the DFT code, 37 runs (146 to 148 atoms): 1 to 154 s each on one H100.", "r²SCAN single point, with a search for lower electronic states, in the DFT code, 25 runs (107 to 148 atoms): 37 to 85 s each on one H100.", "PBEsol stresses of the perfect crystal, for its lattice, in the DFT code (1 atoms): 4 s on 16 vCPUs (AMD EPYC).", "PBEsol single point, with a search for lower electronic states, in the DFT code, 16 runs (107 to 148 atoms): 23 to 49 s each on one H100.", "RPBE stresses of the perfect crystal, for its lattice, in the DFT code (1 atoms): 5 s on 16 vCPUs (AMD EPYC).", "RPBE single point, with a search for lower electronic states, in the DFT code, 2 runs (108 to 147 atoms): 298 to 881 s each on 16 vCPUs (AMD EPYC, AMD EPYC 9755).", "RPBE single point, with a search for lower electronic states, in the DFT code, 15 runs (107 to 148 atoms): 25 to 41 s each on one H100.", "r²SCAN relaxations of forms, paths and saddles in the DFT code, 7 runs (107 to 109 atoms): 217 to 659 s each on 8 vCPUs (AMD EPYC 9755, Intel Xeon).", "r²SCAN single point, with a search for lower electronic states, in the DFT code (108 atoms): 474 s on 16 vCPUs (AMD EPYC).", "PBEsol single point, with a search for lower electronic states, in the DFT code (108 atoms): 281 s on 16 vCPUs (AMD EPYC)."]}